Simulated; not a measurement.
{"formula": "LaAu2In", "space_group": "Pmmn", "property": "relaxed structure and formation energy", "method": {"name": "r²SCAN", "program": "dft", "known_error": "On alloys and other crystals with few anions or none in our tests, it missed measured formation enthalpies by 0.05 eV per atom and volumes by 1.5% on average. Its competing phases and elements may have used any of our builds. Put on one zero, their energies agreed within 0.13 meV per atom in nine of ten, but about one magnetic run in fifty ended in another state."}, "notes": ["The values with spin–orbit coupling rest on a further run, with no atom moved. All the others leave it out.", "The hull is built from a list of measured and predicted phases of these elements, in the same method. Most of those were relaxed by a learned potential and then loosely by DFT, which in a few left the potential's cell as it was.", "In our tests the cohesive energies of 22 transition metals missed by 0.4 eV per atom on average, and a compound carries its elements' errors in proportion.", "The states at the Fermi level are averaged over about 0.1 eV.", "The formation energy is relative to double hcp La, fcc Au and tetragonal In."], "values": {"formation_energy_eV_per_atom": -0.769, "energy_above_hull_meV_per_atom": 16, "cohesive_energy_eV_per_atom": 4.06, "band_gap_eV": 0.0, "states_at_fermi_level_per_eV_per_atom": 0.5, "unenhanced_sommerfeld_coefficient_mJ_per_K2_per_mol_of_atoms": 1.18, "density_g_per_cm3": 11.42, "volume_Å3_per_atom": 23.54, "magnetic_order": "none", "formation_energy_with_spin_orbit_eV_per_atom": -0.771, "band_gap_with_spin_orbit_eV": 0.0, "states_at_fermi_level_with_spin_orbit_per_eV_per_atom": 0.46, "dimensions_of_bonding": 3, "is_polar": false, "nearest_neighbours_Å": {"Au–In": 2.97, "La–Au": 3.14}, "neighbours": {"La": "8 Au (2 at 3.14 and 6 at 3.17 Å) and 4 In (2 at 3.47 and 2 at 3.61 Å)", "Au": "4 In (2 at 2.97, 1 at 2.99 and 1 at 3.63 Å), 4 La (1 at 3.14 and 3 at 3.17 Å) and 3 Au (2 at 3.20 and 1 at 3.33 Å)", "In": "8 Au (4 at 2.97, 2 at 2.99 and 2 at 3.63 Å) and 4 La (2 at 3.47 and 2 at 3.61 Å)"}, "lowest_mixture_of_other_formulas": [{"formula": "La4Au10In3", "space_group": "Cmce", "share_of_atoms": 0.654, "formation_energy_eV_per_atom": -0.781, "structure_is_by_analogy": true}, {"formula": "La2Au3In4", "space_group": "P-62m", "share_of_atoms": 0.173, "formation_energy_eV_per_atom": -0.724, "structure_is_by_analogy": true}, {"formula": "LaAuIn", "space_group": "P-62m", "share_of_atoms": 0.173, "formation_energy_eV_per_atom": -0.866, "structure_is_from": "the Materials Project"}], "energy_above_that_mixture_meV_per_atom": 16}, "structure": {"origin_choice": 2, "cell": {"a": 4.894, "b": 7.178, "c": 5.362}, "sites": [["La", "2a", 0.25, 0.25, 0.1942], ["Au", "4e", 0.25, 0.0183, 0.6902], ["In", "2b", 0.25, 0.75, 0.2643]], "relaxed_in": "r²SCAN", "before_relaxation": {"source": "a calculated one from the Alexandria database", "space_group": "Pmmn", "origin_choice": 2, "cell": {"a": 5.069, "b": 7.156, "c": 5.239}, "sites": [["La", "2a", 0.25, 0.25, 0.2232], ["Au", "4e", 0.25, 0.0082, 0.7201], ["In", "2b", 0.25, 0.75, 0.2486]]}}, "notes_on_the_results": {"notes": ["DFT reaches this structure both by itself and after a learned potential has taken the relaxation's first steps. No distortion of lower symmetry was looked for, except any that an order of spins or orbitals brings, so the crystal may be unstable against one.", "Another structure of this formula, one from OQMD in space group P6_3/mmc, lies 4 meV per atom below the crystal, which counts as a tie, and has nearly the same volume.", "No lower state came from starting with parallel or opposed spins."]}, "run_times": {"relaxation_and_ground_state": ["The learned potential PET-MAD, first guess at the structure, which DFT may not use (8 atoms): 12 s on 4 vCPUs (AMD EPYC).", "r²SCAN single point, 10 runs (8 atoms): from 6 s (180 k-points, light settings) to 14 s (180 k-points, spin-polarised, light settings) on 4 vCPUs (AMD EPYC), summing to 99 s.", "r²SCAN single point, 4 runs (16 atoms, 96 k-points, spin-polarised, light settings): 12 to 16 s each on 16 vCPUs (AMD EPYC), summing to 55 s.", "r²SCAN relaxation (8 atoms, 200 k-points, 5 steps): 10 s on 16 vCPUs (AMD EPYC).", "r²SCAN relaxation (8 atoms, 90 k-points, 5 steps): 17 s on 4 vCPUs (AMD EPYC).", "r²SCAN single point with band energies (8 atoms, 240 k-points, bands at 215 k-points): 10 s on 16 vCPUs (AMD EPYC).", "r²SCAN single point with density of states (8 atoms, 96 k-points, 768-point k-mesh for the density of states): 25 s on 4 vCPUs (AMD EPYC).", "r²SCAN+SOC single point with density of states (8 atoms, 96 k-points, 768-point k-mesh for the density of states): 26 s on 16 vCPUs (AMD EPYC).", "Together these used 37 vCPU-minutes."]}}